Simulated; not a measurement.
{"formula": "Cs2Co3F8", "space_group": "C2/m", "property": "a calculation that gave no result", "of": {"calculation": "magnetocrystalline anisotropy", "settings": {"functional": "r2SCAN", "self-consistent": false}}, "method": {"name": "magnetocrystalline anisotropy, for the crystal as relaxed in r²SCAN+U (U = 2.3 eV on Co)", "program": "dft"}, "notes": ["The remaining notes are on the crystal's structure and ground state.", "In our tests on five chlorides and bromides, the gap in r²SCAN with a U was up to 1.5 eV too narrow. We have tested no fluoride, whose gap may be several eV too narrow.", "r²SCAN+U can choose the wrong magnetic order, or give one to a crystal that really has none."], "caution": "The crystal's structure or ground state is in some doubt; see the notes after the results.", "structure": {"cell": {"a": 13.778, "b": 6.407, "c": 5.502, "beta": 107.98}, "sites": [["Cs", "4i", 0.2757, 0, 0.8171], ["Co", "2a", 0, 0, 0], ["Co", "4h", 0, 0.254, 0.5], ["F", "4i", 0.0812, 0, 0.4], ["F", "4i", 0.4074, 0, 0.5128], ["F", "8j", 0.0786, 0.2179, 0.8746]], "relaxed_in": "r²SCAN+U (U = 2.3 eV on Co)", "starting_structure": "a calculated one from the Alexandria database"}, "ground_state": {"method": "r²SCAN+U", "program": "dft", "energy_above_hull_meV_per_atom": 44, "magnetic_order": "ferromagnetic", "kind_of_order_is_decided_in_this_method": false}, "notes_on_the_results": {"notes": ["The anisotropy is not settled, since the spins' response to spin–orbit coupling comes out unstable. An unstable response may be the method's fault, or the calculated collinear order may be no minimum.", "The remaining notes are on the crystal's structure and ground state.", "The magnetic order is undecided, since the lowest states are too close to rank with confidence."]}, "run_times": {"this_calculation": ["r²SCAN single point with force-theorem magnetic anisotropy, stopped by an error, 3 runs (13 atoms, 48 k-points, spin-polarised): 26 to 78 s each on 16 vCPUs (Intel Xeon), summing to 2.3 min."]}}